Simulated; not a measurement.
{"formula": "NiTe", "space_group": "R-3m", "property": "phonon spectrum", "method": {"name": "harmonic phonons by finite displacements in r²SCAN+rVV10", "program": "The DFT code for the forces and phonopy 4.13 for the interpolation, with our own scripts for the force constants and sums", "known_error": "In our tests on crystals that r²SCAN makes metals without moments, the entropy at 298 K was typically 2% from the measured one and at worst 13% too low (13 crystals), the highest optical frequency at Γ, without any longitudinal shift, typically 4% and at worst 14% (14), and the zone's boundary wasn't tested."}, "notes": ["The force constants are from frozen waves at 8 distinct wavevectors, on a superlattice that is at least 15 Å across.", "The electrons are smeared by 0.15 eV, which weakens any anomaly that comes from the Fermi surface.", "The sums over the modes are given whether or not the crystal survives to each temperature, and leave out anharmonicity, thermal expansion and the electrons' part.", "The k-points can move a metal's low modes far: in our tests a denser mesh raised one by half in one metal, and made a large imaginary one real in another.", "An instability that the Fermi surface causes between the calculated wavevectors could be missed, as could a weak one to a uniform strain.", "The Debye temperature is that of a Debye spectrum with the same mean frequency, and can lie far from the usual one, which rests on the sound waves.", "The dispersion's lines are in the reciprocal axes of the conventional cell, and run from Γ up to the wave that doubles the primitive cell. A point with * is interpolated, which is least sure for the lowest branches, and can make a real mode imaginary.", "Wavevectors q are in the reciprocal axes of the conventional cell.", "The values leave out spin–orbit coupling.", "The remaining notes are on the crystal's structure and ground state.", "A real form can lie above another if it is made at high pressure or temperature. DFT can also misrank two forms, as r²SCAN puts rutile above anatase, and hcp Co above bcc."], "caution": "The crystal's structure or ground state is in some doubt; see the notes after the results.", "values": {"has_imaginary_modes": false, "highest_frequency_cm-1": 250, "optical_frequencies_at_gamma_cm-1": [81, 81, 157, 217, 217, 231, 231, 233, 248], "frequencies_at_zone_boundary_cm-1": {"q = (0, 0, 3/2)": [27, 27, 48, 74, 74, 143, 216, 216, 231, 231, 232, 246], "q = (0, 1/2, 1)": [60, 74, 80, 82, 120, 140, 198, 205, 208, 226, 244, 250], "q = (1/2, 0, 1/2)": [66, 74, 80, 81, 119, 138, 194, 204, 207, 226, 243, 247]}, "dispersion_cm-1": {"(ζ, 0, 0)": {"ζ = 0": [0, 0, 0, 81, 81, 157, 217, 217, 231, 231, 233, 248], "ζ = 3/8*": [57, 69, 80, 84, 112, 142, 196, 207, 209, 227, 243, 249], "ζ = 3/4": [49, 55, 70, 77, 104, 142, 201, 211, 215, 230, 241, 250], "ζ = 9/8*": [30, 35, 47, 79, 87, 146, 210, 215, 226, 230, 237, 248], "ζ = 3/2": [60, 74, 80, 82, 120, 140, 198, 205, 208, 226, 244, 250]}, "(ζ, ζ, 0)": {"ζ = 0": [0, 0, 0, 81, 81, 157, 217, 217, 231, 231, 233, 248], "ζ = 1/6*": [47, 55, 78, 87, 102, 144, 201, 209, 215, 228, 243, 250], "ζ = 1/4": [63, 73, 79, 92, 109, 136, 195, 202, 207, 228, 244, 248], "ζ = 1/3*": [70, 76, 81, 86, 120, 124, 195, 195, 204, 230, 246, 247], "ζ = 1/2": [60, 74, 80, 82, 120, 140, 198, 205, 208, 226, 244, 250]}, "(0, 0, ζ)": {"ζ = 0": [0, 0, 0, 81, 81, 157, 217, 217, 231, 231, 233, 248], "ζ = 3/8*": [10, 10, 16, 80, 80, 156, 217, 217, 231, 231, 233, 248], "ζ = 3/4*": [18, 18, 32, 78, 78, 151, 217, 217, 231, 231, 232, 247], "ζ = 9/8*": [25, 25, 43, 75, 75, 146, 216, 216, 231, 231, 232, 247], "ζ = 3/2": [27, 27, 48, 74, 74, 143, 216, 216, 231, 231, 232, 246]}}, "density_of_states": {"bin_width_cm-1": 20, "percent_of_modes": [0, 2, 6, 16, 10, 7, 4, 4, 0, 7, 17, 11, 15]}, "mean_frequency_cm-1": 155, "mean_frequency_by_element_cm-1": {"Ni": 190, "Te": 120}, "debye_temperature_of_the_mean_frequency_K": 297, "widest_gap_cm-1": 36, "branch_groups": [{"branches": 6, "range_cm-1": [0, 157], "kinetic_energy_percent": {"Te": 77, "Ni": 23}}, {"branches": 6, "range_cm-1": [193, 250], "kinetic_energy_percent": {"Ni": 77, "Te": 23}}], "zero_point_energy_meV_per_atom": 28.8, "vibrational_free_energy_meV_per_atom": {"50 K": 28, "100 K": 23, "200 K": 1, "298 K": -32, "600 K": -175, "1000 K": -425}, "vibrational_entropy_J_per_K_mol_atoms": {"50 K": 5.1, "100 K": 13.7, "200 K": 27.4, "298 K": 36.5, "600 K": 53.5, "1000 K": 66.1}, "isochoric_heat_capacity_J_per_K_mol_atoms": {"50 K": 8.6, "100 K": 16.5, "200 K": 22.1, "298 K": 23.6, "600 K": 24.6, "1000 K": 24.8}, "isochoric_specific_heat_at_298_K_J_per_g_K": 0.253, "mean_on_site_force_constant_N_per_m": {"Ni": 139, "Te": 138}, "rms_displacement_along_one_axis_at_298_K_Å": {"Ni": 0.1, "Te": 0.1}, "rms_displacement_along_one_axis_at_0_K_Å": {"Ni": 0.045, "Te": 0.038}, "rms_displacement_by_axis_at_298_K_Å": {"Ni": {"c": 0.095, "perpendicular to c": 0.103}, "Te": {"c": 0.099, "perpendicular to c": 0.101}}}, "measured": ["Measured on NiTe (P63/mmc): heat capacity 12.554 cal/(mol K), or 26.263 J/(K·mol of atoms) (298 K).", "Measured on NiTe (P63/mmc): heat capacity 12.41 cal/(mol K), or 25.96 J/(K·mol of atoms) (300 K).", "Measured on NiTe (P63/mmc): heat capacity 12.22 cal/(mol K) (300 K).", "Measured on NiTe (NiAs type, P63/mmc): standard entropy 40.02 J/(K·mol of atoms) (298 K).", "Measured on NiTe (P63/mmc): standard entropy 80.1 J/(mol K) (298 K).", "Measured on NiTe (P63/mmc): standard entropy 80.1 J/(mol K), or 40 J/(K·mol of atoms) (298 K)."], "structure": {"cell": {"a": 3.821, "c": 19.919}, "sites": [["Ni", "6c", 0, 0, 0.1316], ["Te", "6c", 0, 0, 0.2577]], "relaxed_in": "r²SCAN+rVV10", "starting_structure": "a calculated one from the Materials Project"}, "ground_state": {"method": "r²SCAN+rVV10", "program": "dft", "energy_above_hull_meV_per_atom": 26, "magnetic_order": "none"}, "notes_on_the_results": {"notes": ["The zone's boundary is listed only where a wave doubles the cell. The softest mode there has 69% of its kinetic energy on Te and 31% on Ni, and moves the atoms mostly perpendicular to c.", "The remaining notes are on the crystal's structure and ground state.", "The crystal lies 26 meV per atom above another structure of this formula, one built by analogy with a form of NiSe, in space group R3m."]}, "run_times": {"this_property": ["r²SCAN+rVV10 single point (4 atoms, 2,048 k-points): 30 s on 4 vCPUs (Intel Xeon).", "r²SCAN+rVV10 single point, 28 runs: from 15 s (4 atoms, 2,048 k-points) to 3.4 min (16 atoms, 512 k-points) on 16 vCPUs, summing to 40 min.", "phonopy, phonon spectrum and thermal properties from given force constants (4 atoms): 2 s on 4 vCPUs (AMD EPYC).", "phonopy, phonon density of states from given force constants (4 atoms): 2 s on 4 vCPUs (AMD EPYC).", "phonopy, phonon dispersion from given force constants (4 atoms): 2 s on 4 vCPUs (AMD EPYC).", "Together these used 11 vCPU-hours."]}}